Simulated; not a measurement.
{"formula": "SrBi2O4", "space_group": "I4_1", "property": "electronic permittivity and Born charges", "method": {"name": "HSE06 perturbation theory, with the ions held, on the structure from r²SCAN", "program": "dft", "known_error": "In our tests of HSE06 on 19 crystals without moments, the electronic permittivity was typically 2% from the measured one, and at worst 35% too low."}, "notes": ["The indices and the reflectance, at normal incidence, hold well below the gap and above the vibrations, and the polarisability is by Clausius and Mossotti's relation. A single permittivity is a mean over directions, and the single index and the reflectance follow from the mean electronic permittivity. The principal indices are listed lowest first, and the birefringence is their spread.", "Tensors have x along a and y in the plane of a and b, and a Born tensor is that of the atom at its site's listed position, with a row for each direction of the field. An element's sites are numbered in the structure's order.", "The structure's stability wasn't tested in HSE06.", "The values leave out spin–orbit coupling.", "The remaining notes are on the crystal's structure and ground state.", "With spin–orbit coupling a gap in r²SCAN is usually too narrow, so it needn't be nearer the real one than the gap without."], "caution": "The crystal's structure or ground state is in some doubt; see the notes after the results.", "values": {"electronic_permittivity": 4.33, "refractive_index": 2.08, "principal_refractive_indices": [2.08, 2.08, 2.084], "birefringence": 0.004, "reflectance_below_the_gap": 0.123, "electronic_polarisability_Å3_per_formula_unit": 16.5, "electronic_permittivity_tensor": [[4.32, 0, 0], [0, 4.32, 0], [0, 0, 4.34]], "born_charges_e": [{"site": "Sr", "mean": 2.66, "tensor": [[2.45, 0.67, 0], [0.6, 2.86, 0], [0, 0, 2.67]]}, {"site": "Bi", "mean": 3.5, "tensor": [[2.9, 0.79, -0.22], [0.8, 3.7, 0.9], [0.34, 0.71, 3.89]]}, {"site": "O1", "mean": -2.46, "tensor": [[-3.22, 0.04, 0.16], [0.42, -2.04, -0.11], [0.03, -0.01, -2.11]]}, {"site": "O2", "mean": -2.37, "tensor": [[-1.66, 0.68, 0.7], [0.33, -2.32, -0.28], [0.67, -0.44, -3.12]]}]}, "structure": {"cell": {"a": 6.901, "c": 11.013}, "sites": [["Sr", "4a", 0, 0, 0], ["Bi", "8b", 0.0454, 0.2527, 0.621], ["O", "8b", -0.0065, 0.295, 0.862], ["O", "8b", 0.142, 0.3278, 0.4376]], "relaxed_in": "r²SCAN", "starting_structure": "a calculated one from the Alexandria database"}, "ground_state": {"method": "r²SCAN", "program": "dft", "energy_above_hull_meV_per_atom": 113, "magnetic_order": "none"}, "notes_on_the_results": {"notes": ["The remaining notes are on the crystal's structure and ground state.", "The crystal's relaxation moved far from the starting structure.", "The crystal lies 113 meV per atom above another structure of this formula, one from the Materials Project in space group C2/m.", "Without spin–orbit coupling, a wide gap in r²SCAN of an oxide of Bi is typically within about 10% of the measured edge of absorption."]}, "run_times": {"this_property": ["HSE06 single point (14 atoms, 16 k-points): 12 s on 16 vCPUs (AMD EPYC).", "HSE06 DFPT permittivity and Born charges with their ground state (14 atoms, 16 k-points, further k-points of its own for the field's response): 54 s on 16 vCPUs (AMD EPYC).", "Together these used 18 vCPU-minutes."]}}